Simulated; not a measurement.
{"formula": "Ba3CaBi2O9", "space_group": "Immm", "property": "effective masses", "method": {"name": "r²SCAN without spin–orbit coupling or phonons, as the bare bands' conductivity masses, averaged over each edge's carriers at 300 K", "program": "The DFT code and BoltzTraP2 26.3.1"}, "notes": ["A carrier's mass is the harmonic mean over directions.", "The distance to the next band is the least at one k-point, among the states within 0.1 eV of the edge.", "Spin–orbit coupling on its heavy atoms can change the masses markedly."], "caution": "Some of these results are doubtful; see the notes after them.", "structure": {"cell": {"a": 6.078, "b": 8.56, "c": 18.268}, "sites": [["Ba", "4g", 0, 0.2411, 0], ["Ba", "8l", 0, 0.2528, 0.3316], ["Ca", "4i", 0, 0, 0.1666], ["Bi", "2b", 0, 0.5, 0.5], ["Bi", "2c", 0.5, 0.5, 0], ["Bi", "4j", 0.5, 0, 0.3332], ["O", "4h", 0, 0.2444, 0.5], ["O", "8l", 0, 0.2631, 0.1591], ["O", "8m", 0.2452, 0, 0.4193], ["O", "8m", 0.2555, 0, 0.2555], ["O", "8m", 0.2624, 0, 0.0793]], "relaxed_in": "r²SCAN", "starting_structure": "a calculated one from the Materials Project"}, "values": {"electron_mass_mₑ": 0.49, "electron_masses_by_direction_mₑ": {"along a": 0.42, "along b": 0.5, "along c": 0.58}, "electron_density_of_states_mass_mₑ": 0.47, "effective_density_of_conduction_states_at_300_K_per_cm3": 8.1e+18, "conduction_bottom_at": "Γ", "distance_to_the_next_conduction_band_eV": 1.73, "hole_mass_mₑ": 2.7, "hole_masses_by_direction_mₑ": {"along a": 1.3, "along c": 3.5, "along b": 31}, "hole_density_of_states_mass_mₑ": 3.9, "effective_density_of_valence_states_at_300_K_per_cm3": 1.9e+20, "valence_top_at": "Γ", "distance_to_the_next_valence_band_eV": 0.02}, "ground_state": {"method": "r²SCAN", "program": "dft", "energy_above_hull_meV_per_atom": 0, "magnetic_order": "none"}, "notes_on_the_results": {"notes": ["The gap of these bands, 1.02 eV, is well under HSE06's with spin–orbit coupling, 1.93, so their edges may be other states than the real ones, or have other shapes.", "The remaining notes are on the crystal's structure and ground state.", "At its size, the gap in r²SCAN is typically 20 to 40% too narrow, by our tests, and can be under half the real one."], "on_the_method": {"known_error": "These bands' gap is far from HSE06's, which our tests don't cover, and a light band's mass can then be off by a factor of two or more."}}, "run_times": {"this_property": ["r²SCAN single point with band energies, 5 runs (30 atoms, 24 k-points): from 15 s (bands at 30 k-points) to 67 s (bands at 320 k-points) on 16 vCPUs (AMD EPYC), summing to 4.1 min.", "BoltzTraP2, band interpolation and Boltzmann transport (30 atoms, 8 bands, 346 irreducible k-points): 6 s on 4 vCPUs (Intel Xeon).", "Together these used 67 vCPU-minutes."]}}